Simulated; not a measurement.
{"formula": "Sc5HfN4", "space_group": "C2/m", "property": "orbital make-up of the electronic states", "method": {"name": "r²SCAN, with Löwdin's projections of the states", "program": "our DFT code", "known_error": "In our tests on 61 crystals, our DFT code and VASP agreed within 0.05 eV on a centre and 1 point on a share nine times in ten, but another choice of orbitals often changes a share by 10 to 60% of itself, and typically moves a centre by 0.1 eV, or by 0.3 for an early metal's d and 0.7 for a metal's p."}, "notes": ["Our DFT code projects the states on free atoms' orbitals, made orthogonal by Löwdin's method, and our own script averages over energy, so counts and shares are approximate.", "A shell's centre is the mean energy of the middle 80% of its filled states, over all its element's atoms, and its marks are the means around their 10% and 90% points. Its count includes its share of the bonds, so a formally empty shell has one too.", "What a shell has below the lowest energy that is counted, as in the 2s bands of N, O and F, is left out, so its count can be short.", "Energies are from the Fermi level, and states are counted down to −12 eV. A shell may have gaps between its marks, so its centre is a mean and needn't be a level. Weight in a distant band can pull a mark far out, and the centre too.", "Densities of states are of both spins, and are converged to about 5%, except beside narrow peaks and in dips. Those at the Fermi level are averaged over about 0.1 eV, so beside a steep edge they take in its tail.", "The rest of the states lies in shells that aren't named, such as most elements' outer s, or in no orbital, as between the atoms. Most metals' empty p shells aren't projected on, so their neighbours' counts and shares take in part of that weight.", "The d shell of Sc is wide enough to take in part of the neighbours' states, so its weight in the filled states and at the Fermi level can be too high.", "These states are calculated without spin–orbit coupling, which would split Hf 5d."], "structure": {"cell": {"a": 13.891, "b": 3.205, "c": 6.457, "beta": 103.43}, "sites": [["Sc", "2a", 0, 0, 0], ["Sc", "4i", 0.3327, 0, 0.6508], ["Sc", "4i", 0.3369, 0, 0.1838], ["Hf", "2c", 0, 0, 0.5], ["N", "4i", 0.1667, 0, 0.5859], ["N", "4i", 0.4998, 0, 0.2518]], "relaxed_in": "r²SCAN", "starting_structure": "a calculated one from the Alexandria database"}, "values": {"filled_shells": {"Sc 3d": {"electrons_per_atom": 1.7, "centre_eV": -2.59, "lower_mark_eV": -5.4, "upper_mark_eV": -0.3}, "Hf 5d": {"electrons_per_atom": 2.3, "centre_eV": -4.13, "lower_mark_eV": -6.1, "upper_mark_eV": -0.6}, "N 2p": {"electrons_per_atom": 4.2, "centre_eV": -4.59, "lower_mark_eV": -5.9, "upper_mark_eV": -3.5}}, "states_at_the_fermi_level_per_eV_per_atom": 0.33, "mean_states_per_eV_per_atom_in_ranges_from_the_fermi_level": {"−1.5 to 0 eV": 0.37, "−0.3 to 0 eV": 0.3, "0 to 0.3 eV": 0.51, "0 to 1.5 eV": 0.54}, "shares_at_the_fermi_level_percent": {"Sc 3d": 78, "Hf 5d": 12, "N 2p": 5, "the rest": 5}, "states_at_the_fermi_level_per_eV_per_atom_of_its_element": {"Sc 3d": 0.51, "Hf 5d": 0.38, "N 2p": 0.045}}, "ground_state": {"method": "r²SCAN", "program": "our DFT code", "energy_above_hull_meV_per_atom": 55, "magnetic_order": "none"}, "notes_on_the_results": {"notes": ["Within 1.5 eV of the Fermi level the density of states, per eV and atom and averaged over about 0.1 eV, is highest (0.70) at +0.60 eV. Within 1.5 eV of the Fermi level it is lowest (0.24) at the lower end of that range."]}, "run_times": {"this_property": ["Our DFT code, r²SCAN single point with density of states (10 atoms, 726 k-points, 4,851-point k-mesh for the density of states): 58 s on 16 vCPUs (AMD EPYC)."]}}